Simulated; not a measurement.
{"step": "Si3H8* + Cl* → SiH3SiH2SiH2* + HCl*", "covered_by": "Cl*, 10 in the cell, or 8.0 a nm²", "face": "tetragonal WSi₂(112)", "about": "Part of a network of reactions for the thermal atomic layer deposition of WSi2 on itself. The slab was cut from the crystal at rev-vdW-DF2's lattice (a = 3.226, c = 7.858 Å), and is 8.4 Å thick, with its lowest 57% of atoms held and Si outermost. In rev-vdW-DF2 it had the lowest surface energy of 19 endings of 9 low-index faces that aren't polar, each in its smallest cell, at chemical potentials midway between those of the film's equilibria with its two neighbouring solids. In rev-vdW-DF2's tests of this slab with Cl, CO and an adatom, a finer k-mesh than the energies' moved an energy of adsorption by up to 0.005 eV (0.3%), a wider cell (where the site was the same) by 0.04 eV (2.4%), and more held layers by 0.09 eV (5.5%), where the percentages are of those energies' mean size. Its outer atoms shift off their symmetric places, in patterns that lie within 0.02 eV a cell of one another. The film is taken to be this form of the crystal, though it may grow in another, or be amorphous.", "method": "Plane-wave PAW DFT in our DFT code. rev-vdW-DF2 made the structures and vibrations, from starts that learned potentials proposed, and r²SCAN+rVV10, optB88-vdW and RPBE are single points on those structures. optB88-vdW is close kin to rev-vdW-DF2, so their agreement shows little. RPBE has no dispersion, so it binds large fragments too weakly, to the slab and to each other. A star marks what is adsorbed. Energies are electronic, with no zero-point energy unless they say so. PET-MAD ran with D3 dispersion. The slab is W24Si60, with its lowest 48 atoms held, in a cell of 1.24 nm² by 30 Å, with a dipole correction. Its k-mesh is 2×2 shifted for structures and 3×3 for energies, which are extrapolated from a Gaussian smearing of 0.2 eV. Each energy had a search for lower electronic states. rev-vdW-DF2's also tested for a magnet, and the other methods have spin only where it found one. In a bond or a structure the slab's atoms are marked (s) and the layer's (l), and z is from the slab's highest atom under the layer alone. Atoms count as bonded within 1.22 times the sum of their covalent radii plus 0.1 Å, and hollows of different stacking aren't told apart. Wavenumbers are with the slab held still, so by the reduced mass the stretch of a bond to one of its atoms is too low, by up to about half where that atom is much the lighter. The layer is held still too, so the stretch of a heavy atom's bond to one of its light atoms can be several times too low. The layer's copies are spectators, and whatever the equation names is added to them. Every structure has that same count, which stay whole on the slab but are arranged anew, and its energy is taken against the layer alone, as its own search arranged it, which needn't be the lowest way. What is added can squeeze the spectators into the rest of a small cell, which can cost more than on a wide face at this coverage. Only a metal atom that is added, bare or in a complex, may bond to spectators, and not if one of its ligands is their like. Any other bond to one counts as another species, and so as another step. Whether such a layer would form, or last at a process's temperature, isn't tested here. Each reactant and product is at its lowest found, in a cell of its own with the whole layer. But Si3H8* was sought by landing the free molecule, so a lower form may lie behind a barrier. A path may pass through such a form, and the values still count from the given one.", "the_layer_alone_in_rev-vdW-DF2": {"copies_by_their_bonds": {"Cl to 1 Si": 9, "Cl to 1 Si and 1 W": 1}, "it_rebuilds_the_face": "It moves atoms of the slab by up to about 1.8 Å."}, "search": "The learned potential PET-MAD began 18 scans and 40 guesses with the bonds half made, tried tops in 64 further arrangements of the spectators, and refined the lowest. DFT tried 1 of its lowest paths, and a lower one may exist. Moves between sites, of the spectators too, are taken to be faster than the step.", "known_errors": ["Against 15 barriers of small molecules on Ru, Rh, Ir and NiAl, derived from measurements (three are those of functionals that match molecular beams, one of them RPBE), the mean absolute error was 0.41 eV (46% of the mean size) in rev-vdW-DF2, 0.50 (55%) in r²SCAN+rVV10, 0.35 (39%) in optB88-vdW and 0.16 (18%) in RPBE. On average rev-vdW-DF2 put the 7 from the gas 0.56 eV (77%) too low, the 5 splittings on the surface 0.29 eV (31%) too low and the 3 recombinations 0.28 eV (22%) too high. In rev-vdW-DF2, 29 differences between them of over 0.2 eV (0.87 on average) were 58% off, and 86% had the right sign. So rev-vdW-DF2 missed our pass mark (0.2 eV and 25%, with differences under 50% off and 85% right in sign). RPBE met it. Trends between faces are barely tested. No measured case had a halogen, a precursor or a large ligand, or was on Mo or a silicide.", "That check is of clean faces. Among spectators only two values were checked, water's binding among O on Ru and CO's barrier to burning among O on Rh (with 0.44 of a layer, against the measured 0.5), and the mean absolute error was 0.18 eV (20% of the mean size) in rev-vdW-DF2, 0.33 (37%) in r²SCAN+rVV10, 0.18 (21%) in optB88-vdW and 0.27 (30%) in RPBE. These are too few for a pass.", "A lower arrangement may exist. A fragment that is no step's reactant has seldom had such a start.", "Of 161 random states and tops on covered faces, a search twice as long from another seed found one lower by over 0.1 eV for 29 (18%), by 1.12 eV at most, and only a higher one for 25. It found one for 1 of the 2 that had none.", "In 14 random cases with no spin in the narrower cells, VASP's r²SCAN+rVV10 gave the saddles' heights over their two ends within 0.008 eV of this program's on average (1.0% of their mean size), and 0.04 eV at worst."], "outcome": "The top is a saddle that was converged on DFT's forces, with a negative curvature along its mode. DFT relaxations from its two sides gave the structures before and after it. Those could stop at 0.05 eV/Å, so either may be a shelf and no true minimum.", "top_above_the_reactants_eV": {"covered": {"rev-vdW-DF2": 1.96, "r²SCAN+rVV10": 1.99, "optB88-vdW": 2.12, "RPBE": 2.71, "range": "0.75 eV, 34% of their mean size (0.16 eV without RPBE)"}, "clean": {"rev-vdW-DF2": 1.41, "r²SCAN+rVV10": 1.47, "optB88-vdW": 1.51, "RPBE": 1.65}}, "top_above_the_products_eV": {"covered": {"rev-vdW-DF2": 1.04, "r²SCAN+rVV10": 0.91, "optB88-vdW": 1.1, "RPBE": 1.81, "range": "0.90 eV, 74% of their mean size (0.19 eV without RPBE)"}, "clean": {"rev-vdW-DF2": 0.82, "r²SCAN+rVV10": 0.86, "optB88-vdW": 0.87, "RPBE": 1.05}}, "reaction_energy_eV": {"covered": {"rev-vdW-DF2": 0.92, "r²SCAN+rVV10": 1.08, "optB88-vdW": 1.02, "RPBE": 0.9, "range": "0.18 eV, 18% of their mean size (0.16 eV without RPBE)", "signs": "agree"}, "clean": {"rev-vdW-DF2": 0.59, "r²SCAN+rVV10": 0.61, "optB88-vdW": 0.64, "RPBE": 0.6}}, "rise_of_the_top_from_the_clean_face_eV": {"r²SCAN+rVV10": 1.57, "optB88-vdW": 1.43, "RPBE": 2.36, "signs": "agree"}, "rates": {"about": "By transition-state theory, at kT/h over the highest in free energy of the top and the two sides, with no tunnelling, diffusion or count of equivalent paths. Where two fragments meet, a constant is per site, and is to be multiplied by both coverages. The adsorbate's atoms vibrate harmonically on a rigid slab, with imaginary modes and those under 50 cm⁻¹ raised to that, which understates the entropy of what is loosely bound. They leave out the layer's own vibrations and the entropy of its arrangements.", "°C": [200, 300, 400], "forward": {"rev-vdW-DF2_zero_point_change_to_the_top_eV": -0.1, "rev-vdW-DF2_prefactor_over_the_top_at_300_°C_per_s": "3.9e+11", "log10_rate_constant_per_s": {"rev-vdW-DF2": [-8.2, -4.8, -2.3], "r²SCAN+rVV10": [-8.6, -5.0, -2.5], "optB88-vdW": [-9.9, -6.2, -3.5], "RPBE": [-16.3, -11.4, -8.0], "range": [8.1, 6.6, 5.7], "range_without_RPBE": [1.7, 1.4, 1.2]}}, "backward": {"rev-vdW-DF2_zero_point_change_to_the_top_eV": -0.08, "rev-vdW-DF2_prefactor_over_the_top_at_300_°C_per_s": "1.4e+11", "log10_rate_constant_per_s": {"rev-vdW-DF2": [1.0, 2.7, 4.0], "r²SCAN+rVV10": [2.3, 3.9, 4.9], "optB88-vdW": [0.3, 2.2, 3.5], "RPBE": [-7.3, -4.1, -1.8], "range": [9.6, 8.0, 6.7], "range_without_RPBE": [2.0, 1.7, 1.4]}}}, "in_rev-vdW-DF2": {"apart": {"Si3H8*": "it lies clear of the slab", "Cl*": "Cl to 1 Si", "HCl*": "it lies clear of the slab", "SiH3SiH2SiH2*": "Si to 1 Si"}, "along_the_path": {"before": {"eV_against_the_top_on_the_structures_mesh": -0.72, "parting_Si1–H2_Å": 1.58, "forming_H2–Cl12_Å": 2.94, "bonded": "H to 1 Si; Cl to 1 Si"}, "top": {"eV_against_the_top_on_the_structures_mesh": 0.0, "parting_Si1–H2_Å": 1.8, "forming_H2–Cl12_Å": 1.66, "bonded": "Si to 1 Si; Cl to 1 Si"}, "after": {"eV_against_the_top_on_the_structures_mesh": -1.14, "parting_Si1–H2_Å": 3.94, "forming_H2–Cl12_Å": 1.3, "bonded": "Si to 1 Si"}}, "at_the_top": {"bonds_to_the_slab_Å": {"Si1–Si(s)": [2.58], "Cl12–Si(s)": [2.48]}, "own_bonds_Å": {"Si1–H2": 1.8, "Si1–H3": 1.49, "Si1–H4": 1.49, "Si1–Si5": 2.37, "Si5–H6": 1.5, "Si5–H7": 1.49, "Si5–Si8": 2.35, "Si8–H9": 1.49, "Si8–H10": 1.49, "Si8–H11": 1.49, "H2–Cl12": 1.66}, "bader_charge_e": -0.2, "bader_charges_e": {"Si1": 1.34, "Si5": 1.34, "Si8": 2.02, "Cl12": -0.49}, "work_function_eV": {"the_layer_alone": 5.82, "with_it": 5.22}, "wavenumbers_cm-1": "774i 43 52 76 90 113 135 152 157 164 202 256 330 366 380 440 477 495 575 638 662 702 710 842 850 882 896 919 920 2116 2148 2154 2158 2173 2180 2187", "to_the_nearest_spectators_Å": ["H4–Cl(l) 2.67", "Cl12–Cl(l) 3.21", "Cl12–Cl(l) 3.22"], "structure_Å": "Si1 0.00 0.00 1.57; H2 1.57 0.23 0.72; H3 -0.30 -1.45 1.70; H4 -1.27 0.76 1.37; Si5 1.08 0.79 3.53; H6 -0.06 1.05 4.47; H7 1.78 2.07 3.25; Si8 2.51 -0.81 4.49; H9 1.79 -2.11 4.62; H10 3.74 -1.00 3.68; H11 2.88 -0.33 5.85; Cl12 3.22 0.26 0.82; Si(s) 0.33 0.26 -0.97; Si(s) 4.00 0.92 -1.43; Cl(l) -3.65 1.94 1.70; Cl(l) 4.67 -2.45 -0.08; Cl(l) 3.58 3.46 1.09"}}, "notes_on_the_results": {"doubts": ["Si3H8*, with the layer, moves an atom of the slab by about 1.75 Å, so it doesn't simply lie on the face as that was cut.", "Cl*, with the layer, moves an atom of the slab by about 1.74 Å, so it doesn't simply lie on the face as that was cut.", "HCl*, with the layer, moves an atom of the slab by about 1.71 Å, so it doesn't simply lie on the face as that was cut.", "SiH3SiH2SiH2*, with the layer, moves an atom of the slab by about 1.81 Å, so it doesn't simply lie on the face as that was cut.", "The top, with the layer, moves an atom of the slab by about 1.7 Å, so it doesn't simply lie on the face as that was cut."]}, "run_times": ["a search for a fragment's layers with the learned potential PET-MAD (102 atoms): 2,910 s on 16 vCPUs (AMD EPYC).", "anneals by molecular dynamics, and relaxations with a learned potential, and not DFT (94 atoms): 142 s on one shared H100.", "relaxations with a learned potential, and not DFT (94 atoms): 2 s on one shared H100.", "rev-vdW-DF2 relaxation of a slab in our DFT code, 5 runs (94 atoms): 66 to 220 s each on 16 vCPUs (AMD EPYC).", "rev-vdW-DF2 single point on a slab in our DFT code, with a search for lower electronic states, 4 runs (94 to 106 atoms): 25 to 281 s each on 16 vCPUs (AMD EPYC).", "a search for a fragment's poses with the learned potential PET-MAD (95 atoms): 637 s on 16 vCPUs (AMD EPYC).", "a search for a step's saddles with the learned potential PET-MAD, 2 runs (96 to 106 atoms): 1,801 to 1,887 s each on 16 vCPUs (AMD EPYC).", "a search for a fragment's poses among spectators with the learned potential PET-MAD (105 atoms): 1,178 s on 16 vCPUs (Intel Xeon).", "rev-vdW-DF2 search for a saddle and its ends in our DFT code, with the learned potential PET-MAD choosing the steps (106 atoms): 570 s on 16 vCPUs (AMD EPYC).", "r²SCAN+rVV10 single point on a slab in our DFT code, with a search for lower electronic states, 2 runs (94 to 106 atoms): 124 to 295 s each on 16 vCPUs (AMD EPYC, Intel Xeon).", "optB88-vdW single point on a slab in our DFT code, with a search for lower electronic states, 2 runs (94 to 106 atoms): 72 to 139 s each on 16 vCPUs (AMD EPYC, Intel Xeon).", "RPBE single point on a slab in our DFT code, with a search for lower electronic states, 2 runs (94 to 106 atoms): 38 to 52 s each on 16 vCPUs (AMD EPYC, Intel Xeon).", "rev-vdW-DF2 force constants of an adsorbate by finite differences in our DFT code, 2 runs (106 atoms): 505 to 567 s each on 16 vCPUs (AMD EPYC)."]}